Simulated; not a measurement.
{"material": "amorphous SiO₂/largely crystalline HfO₂ with an oxide layer of 75% Ba and 25% Ge", "family": "dipole layers between amorphous silica and largely crystalline hafnia", "design": {"dopant": "Ba", "codopant": "Ge", "share": 25}, "added_cations_1e14_per_cm2": {"Ba": 5.44, "Ge": 1.81}, "method": "Learned potentials made this structure. NEP89 quenched the two films, and PET-MAD relaxed them, and then, with every mass set to 25 u, melted the middle of the stack at 5000 K, held it at 3200 K for 4.5 ps, cooled it to 1400 K in 9 ps and then to 100 K, and relaxed it. r²SCAN at 500 eV (PAW, Γ point, dipole correction) then relaxed it for up to 12 steps, towards 0.12 eV/Å. Atoms tagged 0 stayed where the potentials put them, and those tagged 2 moved as one body. The undoped stacks' and crystalline oxides' values were calculated beforehand in the DFT code, with the same PAW files. A threshold shift is the vacuum step of a blank, which is the same stack with a layer of HfO₂, less this stack's.", "check_against_measurements": "This method missed its check: for six elements, differences between mean shifts were 0.32 V off, where 0.25 was allowed and predicting no change gives 0.44. That supports a large change's direction, and not its size. The other quantities are unchecked. No measured shift was compared for Ba. No measured shift was compared for Ge.", "limits": "There is no silicon channel, gate metal or fixed charge, and the layer was put at the interface by hand. The potentials have no explicit long-range electrostatics. PET-MAD's energies favour large dipoles more than r²SCAN's do, so it probably exaggerates differences between layers. The slab's free faces can set its gap. The melt's height is fixed by an assumed volume for each oxide, which the added thickness mostly repeats.", "note": "This is one small glass. Its step scatters from glass to glass by 0.6 to 1.2 V, depending on the layer, so only the mean of many is a prediction. A state's shares are as the DFT code divides it among the atoms, and another division would give other shares.", "zero_of_the_shifts": "The blank only adds HfO₂ to HfO₂, which should shift nothing, yet its vacuum step lies 0.26 ± 0.05 V from that of the stack with no layer, for an unknown cause. So the zero of these shifts is unsure by about that much, and those from the blank were mostly more negative than the measured ones.", "threshold_shift_of_all_cells_V": {"mean": -1.152, "standard_error": 0.093, "cells": 126, "mean_from_the_stack_with_no_layer": -0.889}, "r2SCAN": {"vacuum_step_hafnia_less_silica_eV": -1.601, "slab_gap_eV": 3.784, "highest_filled_state_shares": {"O": 0.93, "Si": 0.04, "Hf": 0.0, "Ba": 0.02, "Ge": 0.0}, "lowest_empty_state_shares": {"O": 0.5, "Si": 0.03, "Hf": 0.11, "Ba": 0.34, "Ge": 0.01}, "threshold_shift_V": -0.223, "largest_force_left_eV_per_angstrom": 0.25, "dopants": {"Ba": {"effective_coordination_number": 4.57, "oxygen_bond_angstrom": 2.638, "share_of_its_oxygens_on_Si": 0.52, "share_of_its_oxygens_on_Hf": 0.48}, "Ge": {"effective_coordination_number": 3.87, "oxygen_bond_angstrom": 1.757, "share_of_its_oxygens_on_Si": 0.38, "share_of_its_oxygens_on_Hf": 0.38}}, "Si_O_Si_bridges": 42, "oxygens_on_one_Si": 12, "O_O_bonds": 0}, "structure_from_the_learned_potentials": {"cell_angstrom": [10.5, 10.5, 30.0], "elements": "O Si O O O O O O Si Si O O O Si O O O Si O O Si O O O Si Si O Si Si Si Si O O O O O O Si Si O Si O Si O O O O O Si Si O O O Si O O O Si O O Si O Si O O Si Si O O O O O Hf O O O Hf O O O O O O O O O Hf O Hf O O O O O O O Hf O O O O O Hf O Hf O O O Hf O Hf Hf Hf O O O Hf O Hf Hf O O O Hf Hf O Hf O Hf O O Hf O O O Hf O Hf Hf Hf O Hf O O O Ba Ge Ba O Ba O O Ba Ge O Ba O O Ba O O O", "tags": "110000110001111101010001101100011000100010010101110001001001010101101000212111222211222212122122111221111212222212121111211221222122111112122111111111111111111111", "positions_angstrom": [[1.755, 7.892, 18.832], [0.802, 1.107, 9.501], [7.84, 9.416, 5.934], [8.157, 5.403, 7.723], [1.144, 0.239, 6.181], [3.814, 4.537, 5.921], [6.752, 9.138, 10.936], [6.535, 0.926, 10.03], [5.002, 1.686, 6.456], [2.759, 5.348, 6.884], [5.724, 2.92, 5.71], [4.909, 2.832, 10.423], [4.299, 9.714, 9.924], [2.948, 9.61, 10.833], [8.295, 5.363, 12.671], [6.059, 0.193, 12.927], [7.448, 3.324, 9.232], [9.579, 5.228, 11.754], [1.737, 1.59, 8.303], [10.18, 0.037, 14.78], [8.158, 5.497, 6.096], [0.932, 2.723, 5.983], [3.029, 6.828, 6.302], [9.283, 4.97, 10.146], [0.529, 8.049, 11.513], [9.995, 9.21, 8.986], [9.926, 8.524, 10.422], [0.845, 2.732, 11.86], [6.322, 9.556, 6.5], [4.019, 7.942, 6.918], [8.679, 4.283, 8.774], [5.3, 5.707, 10.228], [0.125, 6.537, 11.912], [1.177, 5.092, 6.783], [6.14, 9.698, 8.118], [0.122, 8.522, 5.938], [0.588, 1.399, 12.818], [4.744, 5.787, 8.78], [5.435, 4.437, 6.165], [9.903, 0.354, 9.036], [4.484, 0.188, 13.33], [5.652, 0.36, 5.84], [0.051, 3.935, 6.561], [2.076, 8.216, 10.976], [9.838, 3.474, 7.955], [2.385, 3.197, 11.806], [8.956, 8.503, 7.974], [1.815, 0.21, 10.437], [10.14, 0.067, 13.187], [6.105, 2.368, 9.399], [4.578, 7.365, 8.355], [5.369, 8.294, 6.086], [9.338, 4.465, 5.607], [7.289, 9.715, 12.441], [8.583, 6.984, 5.696], [2.973, 9.179, 6.827], [0.31, 2.344, 10.396], [1.333, 9.26, 6.784], [5.412, 1.902, 8.002], [10.455, 3.964, 12.4], [9.041, 8.372, 6.352], [4.065, 10.15, 14.782], [1.845, 1.586, 6.683], [7.449, 8.53, 13.502], [5.596, 4.886, 7.727], [7.565, 0.956, 16.986], [5.924, 9.95, 9.716], [3.397, 1.702, 6.274], [0.333, 9.114, 12.752], [3.217, 5.222, 8.467], [0.969, 8.95, 8.341], [6.674, 5.241, 5.466], [6.57, 7.809, 24.107], [4.266, 8.002, 18.81], [0.026, 6.071, 24.481], [9.449, 6.082, 20.754], [8.271, 9.526, 19.163], [9.452, 2.602, 20.893], [2.468, 9.567, 24.528], [5.273, 9.558, 24.477], [2.787, 4.311, 22.704], [0.067, 4.322, 22.518], [4.191, 9.58, 20.901], [4.166, 2.524, 20.781], [2.469, 6.061, 24.522], [8.043, 0.812, 22.716], [6.569, 0.81, 24.104], [7.715, 9.563, 24.534], [0.403, 4.346, 20.455], [0.074, 0.814, 22.521], [7.107, 4.346, 18.854], [0.019, 2.574, 24.472], [2.792, 0.812, 22.713], [1.46, 9.577, 20.754], [5.324, 7.804, 22.519], [8.045, 7.816, 22.723], [2.89, 9.576, 19.36], [5.376, 4.221, 15.934], [6.718, 2.54, 20.596], [5.316, 4.308, 22.511], [2.463, 2.566, 24.523], [6.698, 9.626, 20.485], [5.556, 0.852, 20.359], [9.438, 9.528, 20.9], [2.884, 2.486, 19.123], [0.075, 7.828, 22.528], [4.087, 1.768, 13.216], [8.039, 4.318, 22.711], [3.907, 6.061, 22.994], [7.71, 2.563, 24.522], [9.157, 6.066, 23.007], [1.319, 4.315, 24.101], [2.881, 6.184, 19.09], [5.322, 0.805, 22.516], [1.463, 2.523, 20.598], [5.272, 6.054, 24.473], [5.632, 7.807, 20.338], [6.915, 0.963, 18.57], [0.315, 7.813, 20.422], [8.266, 6.114, 18.914], [5.268, 2.562, 24.47], [8.873, 6.061, 17.002], [6.719, 6.112, 20.558], [1.325, 7.816, 24.111], [1.32, 0.815, 24.106], [1.801, 4.346, 18.917], [3.908, 9.562, 23.0], [7.715, 6.06, 24.532], [9.152, 2.567, 22.998], [4.195, 6.066, 20.705], [0.025, 9.574, 24.492], [3.903, 2.562, 22.993], [4.208, 0.692, 18.84], [9.62, 4.222, 18.907], [6.988, 7.824, 18.689], [8.253, 2.645, 19.199], [9.527, 7.946, 18.88], [6.565, 4.311, 24.099], [0.321, 0.812, 20.438], [9.161, 9.567, 23.012], [2.793, 7.814, 22.716], [5.682, 4.359, 20.354], [4.375, 4.169, 18.754], [8.498, 2.296, 17.027], [8.667, 0.147, 12.446], [0.035, 4.29, 16.667], [4.128, 3.12, 11.975], [9.226, 8.15, 15.428], [1.716, 0.74, 18.769], [6.045, 6.504, 12.303], [2.908, 2.886, 16.963], [1.479, 6.12, 20.636], [5.534, 9.071, 16.54], [4.039, 4.296, 16.935], [3.118, 5.795, 17.049], [2.066, 1.081, 15.324], [6.454, 0.937, 15.862], [4.932, 4.286, 12.895], [6.718, 3.029, 14.335], [9.404, 0.803, 19.062], [8.164, 9.904, 17.062], [3.534, 9.847, 12.321]]}, "structure_after_r2SCAN": {"cell_angstrom": [10.5, 10.5, 30.0], "elements": "O Si O O O O O O Si Si O O O Si O O O Si O O Si O O O Si Si O Si Si Si Si O O O O O O Si Si O Si O Si O O O O O Si Si O O O Si O O O Si O O Si O Si O O Si Si O O O O O Hf O O O Hf O O O O O O O O O Hf O Hf O O O O O O O Hf O O O O O Hf O Hf O O O Hf O Hf Hf Hf O O O Hf O Hf Hf O O O Hf Hf O Hf O Hf O O Hf O O O Hf O Hf Hf Hf O Hf O O O Ba Ge Ba O Ba O O Ba Ge O Ba O O Ba O O O", "tags": "110000110001111101010001101100011000100010010101110001001001010101101000212111222211222212122122111221111212222212121111211221222122111112122111111111111111111111", "positions_angstrom": [[2.32, 8.261, 18.303], [0.801, 1.122, 9.501], [7.84, 9.416, 5.934], [8.157, 5.403, 7.723], [1.144, 0.239, 6.181], [3.814, 4.537, 5.921], [6.777, 9.163, 10.901], [6.562, 0.949, 10.012], [5.002, 1.686, 6.456], [2.759, 5.348, 6.884], [5.724, 2.92, 5.71], [4.892, 2.845, 10.38], [4.305, 9.783, 9.899], [2.965, 9.628, 10.813], [8.293, 5.543, 12.588], [6.023, 0.304, 12.776], [7.448, 3.324, 9.232], [9.586, 5.314, 11.7], [1.737, 1.59, 8.303], [10.375, 0.098, 14.658], [8.158, 5.497, 6.096], [0.932, 2.723, 5.983], [3.029, 6.828, 6.302], [9.304, 5.008, 10.111], [0.577, 8.072, 11.443], [9.995, 9.21, 8.986], [9.915, 8.492, 10.4], [0.857, 2.845, 11.781], [6.322, 9.556, 6.5], [4.019, 7.942, 6.918], [8.679, 4.283, 8.774], [5.284, 5.7, 10.236], [0.186, 6.572, 11.91], [1.177, 5.092, 6.783], [6.14, 9.698, 8.118], [0.122, 8.522, 5.938], [0.614, 1.502, 12.707], [4.744, 5.787, 8.78], [5.435, 4.437, 6.165], [9.903, 0.354, 9.036], [4.463, 0.238, 13.246], [5.652, 0.36, 5.84], [0.051, 3.935, 6.561], [2.104, 8.217, 10.877], [9.838, 3.474, 7.955], [2.365, 3.406, 11.749], [8.956, 8.503, 7.974], [1.813, 0.234, 10.454], [10.229, 0.152, 13.082], [6.1, 2.381, 9.388], [4.578, 7.365, 8.355], [5.369, 8.294, 6.086], [9.338, 4.465, 5.607], [7.263, 9.803, 12.389], [8.583, 6.984, 5.696], [2.973, 9.179, 6.827], [0.329, 2.415, 10.328], [1.333, 9.26, 6.784], [5.412, 1.902, 8.002], [10.397, 4.018, 12.358], [9.041, 8.372, 6.352], [4.147, 10.258, 14.74], [1.845, 1.586, 6.683], [7.312, 8.64, 13.498], [5.596, 4.886, 7.727], [7.952, 1.204, 16.483], [5.936, 9.981, 9.702], [3.397, 1.702, 6.274], [0.397, 9.175, 12.644], [3.217, 5.222, 8.467], [0.969, 8.95, 8.341], [6.674, 5.241, 5.466], [7.171, 8.16, 23.56], [4.822, 8.303, 18.295], [0.627, 6.422, 23.934], [10.038, 6.404, 20.212], [8.818, 9.827, 18.624], [10.046, 2.924, 20.328], [3.069, 9.918, 23.981], [5.874, 9.909, 23.93], [3.388, 4.662, 22.157], [0.668, 4.673, 21.971], [4.775, 9.913, 20.351], [4.775, 2.944, 20.215], [3.07, 6.412, 23.975], [8.644, 1.163, 22.17], [7.17, 1.161, 23.557], [8.316, 9.914, 23.987], [0.969, 4.658, 19.909], [0.674, 1.165, 21.974], [7.665, 4.666, 18.306], [0.62, 2.925, 23.925], [3.393, 1.163, 22.166], [2.051, 9.954, 20.191], [5.924, 8.155, 21.972], [8.646, 8.168, 22.176], [3.481, 9.932, 18.816], [5.891, 5.129, 15.427], [7.319, 2.884, 20.065], [5.917, 4.659, 21.964], [3.064, 2.917, 23.976], [7.275, 9.943, 19.959], [6.155, 1.194, 19.83], [10.03, 9.877, 20.349], [3.495, 2.851, 18.579], [0.676, 8.179, 21.981], [3.869, 1.726, 13.021], [8.64, 4.669, 22.164], [4.508, 6.412, 22.447], [8.311, 2.914, 23.976], [9.758, 6.418, 22.46], [1.92, 4.666, 23.554], [3.448, 6.54, 18.599], [5.923, 1.156, 21.969], [2.067, 2.84, 20.039], [5.873, 6.405, 23.926], [6.212, 8.123, 19.816], [7.435, 1.295, 18.101], [0.892, 8.177, 19.868], [8.833, 6.404, 18.425], [5.869, 2.913, 23.923], [9.444, 6.302, 16.529], [7.303, 6.422, 20.062], [1.926, 8.168, 23.564], [1.92, 1.166, 23.559], [2.375, 4.683, 18.409], [4.509, 9.913, 22.453], [8.316, 6.41, 23.985], [9.753, 2.918, 22.451], [4.775, 6.416, 20.205], [0.626, 9.926, 23.945], [4.504, 2.913, 22.446], [4.758, 1.078, 18.358], [10.218, 4.511, 18.339], [7.552, 8.095, 18.184], [8.818, 2.966, 18.609], [10.09, 8.264, 18.337], [7.166, 4.662, 23.552], [0.88, 1.159, 19.87], [9.762, 9.918, 22.465], [3.394, 8.165, 22.169], [6.257, 4.69, 19.814], [4.922, 4.663, 18.19], [8.893, 2.548, 16.47], [8.704, 0.15, 12.423], [0.908, 4.861, 16.166], [4.108, 3.137, 11.928], [9.451, 8.191, 14.978], [2.278, 1.101, 18.154], [5.894, 6.554, 12.349], [3.548, 3.286, 16.416], [2.05, 6.472, 20.09], [6.021, 9.091, 15.962], [4.542, 4.788, 16.373], [3.431, 6.167, 16.506], [2.138, 1.175, 15.372], [6.792, 1.221, 15.416], [4.988, 4.211, 12.89], [7.208, 3.426, 14.124], [9.973, 1.111, 18.476], [8.515, 10.151, 16.581], [3.57, 9.735, 12.311]]}, "run_times": ["melt and quench of 2 cells with the learned potential PET-MAD, 64 runs (162 atoms): 2,371 to 5,927 s each on 4 vCPUs (AMD EPYC, Intel Xeon).", "r²SCAN relaxation, 126 runs (162 atoms): 121 to 983 s each on 16 vCPUs (AMD EPYC, Intel Xeon).", "HSE06 single point, 4 runs (162 atoms): 377 to 1,024 s each on 16 vCPUs (AMD EPYC, Intel Xeon).", "r²SCAN relaxation (162 atoms): 635 s on 16 vCPUs (AMD EPYC)."]}